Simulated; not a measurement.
{"formula": "Sr3LaAl3TaO12", "space_group": "Cmmm", "property": "electric field gradients and quadrupole couplings", "method": {"name": "r²SCAN", "program": "dft", "known_error": "In our tests on 74 crystals, none a known magnet or with a U, 83 quadrupole couplings lay typically 10% from the measured ones, but small ones can be far off, and in four salts with nearly degenerate d orbitals Fe's Mössbauer splittings were mostly 1.6 to 3 times too large."}, "notes": ["The gradients are for atoms at rest. Vzz is the tensor's principal value of largest size. A coupling is the size of eQVzz/h, for the isotope's tabulated quadrupole moment Q (Stone, IAEA, INDC(NDS)-0833, 2021). A site's number counts its element's sites in the structure's order.", "Spin–orbit coupling is left out, which can move the gradients at and beside Ta. In our tests it moved some heavy elements' by next to nothing, and Bi's in Bi₂Se₃ by over half.", "The gradients are those of the magnetic state, whose order, uneven filling of the orbitals or slight distortion can give a site a gradient or an asymmetry that the structure's symmetry forbids. Where it makes a site's atoms differ, the largest is given. An NQR line leaves out the hyperfine field of that order, which would split it.", "The remaining notes are on the crystal's structure and ground state.", "Without a U, r²SCAN can turn an insulating oxide or halide with moments into a metal.", "r²SCAN can give a metal moments that are too large, or that the real one lacks, and can choose the wrong order."], "caution": "Some of these results are doubtful; see the notes after them.", "structure": {"cell": {"a": 10.851, "b": 10.9, "c": 7.723}, "sites": [["Sr", "4k", 0, 0, 0.2358], ["Sr", "8m", 0.25, 0.25, 0.2366], ["La", "4l", 0, 0.5, 0.2377], ["Al", "4g", 0.2485, 0, 0], ["Al", "4h", 0.2507, 0, 0.5], ["Al", "4i", 0, 0.2477, 0], ["Ta", "4j", 0, 0.2463, 0.5], ["O", "8n", 0, 0.2529, 0.2446], ["O", "8o", 0.2559, 0, 0.2495], ["O", "8p", 0.1209, 0.3781, 0], ["O", "8p", 0.1257, 0.1257, 0], ["O", "8q", 0.1244, 0.3795, 0.5], ["O", "8q", 0.1287, 0.1226, 0.5]], "relaxed_in": "r²SCAN", "starting_structure": "a calculated one from the Materials Project"}, "values": {"sites": {"Sr1": {"Vzz_1e21_V_per_m2": 1.51, "asymmetry": 0.19, "isotope": "87Sr", "quadrupole_coupling_size_MHz": 11.1, "highest_NQR_line_MHz": 1.85}, "Sr2": {"Vzz_1e21_V_per_m2": -1.66, "asymmetry": 0.29, "isotope": "87Sr", "quadrupole_coupling_size_MHz": 12.3, "highest_NQR_line_MHz": 2.03}, "La": {"Vzz_1e21_V_per_m2": -4.81, "asymmetry": 0.72, "isotope": "139La", "quadrupole_coupling_size_MHz": 24.0, "highest_NQR_line_MHz": 4.85}, "Al1": {"Vzz_1e21_V_per_m2": -0.1, "asymmetry": 0.52, "Vzz_axis": "along c (towards a neighbouring O)", "isotope": "27Al", "quadrupole_coupling_size_MHz": 0.343, "highest_NQR_line_MHz": 0.098}, "Al2": {"Vzz_1e21_V_per_m2": 0.32, "asymmetry": 0.17, "Vzz_axis": "along c (towards a neighbouring O)", "isotope": "27Al", "quadrupole_coupling_size_MHz": 1.14, "highest_NQR_line_MHz": 0.34}, "Al3": {"Vzz_1e21_V_per_m2": 0.15, "asymmetry": 0.99, "isotope": "27Al", "quadrupole_coupling_size_MHz": 0.541, "highest_NQR_line_MHz": 0.143}, "Ta": {"Vzz_1e21_V_per_m2": 5.74, "asymmetry": 0.61, "isotope": "181Ta", "quadrupole_coupling_size_MHz": 440, "highest_NQR_line_MHz": 90.6}, "O1": {"Vzz_1e21_V_per_m2": 1.15, "asymmetry": 0.52, "isotope": "17O", "quadrupole_coupling_size_MHz": 0.712, "highest_NQR_line_MHz": 0.204}, "O2": {"Vzz_1e21_V_per_m2": -2.18, "asymmetry": 0.14, "isotope": "17O", "quadrupole_coupling_size_MHz": 1.35, "highest_NQR_line_MHz": 0.404}, "O3": {"Vzz_1e21_V_per_m2": -1.21, "asymmetry": 0.93, "isotope": "17O", "quadrupole_coupling_size_MHz": 0.749, "highest_NQR_line_MHz": 0.2}, "O4": {"Vzz_1e21_V_per_m2": 2.06, "asymmetry": 0.53, "isotope": "17O", "quadrupole_coupling_size_MHz": 1.28, "highest_NQR_line_MHz": 0.365}, "O5": {"Vzz_1e21_V_per_m2": -1.61, "asymmetry": 0.11, "isotope": "17O", "quadrupole_coupling_size_MHz": 0.999, "highest_NQR_line_MHz": 0.299}, "O6": {"Vzz_1e21_V_per_m2": -1.45, "asymmetry": 0.36, "isotope": "17O", "quadrupole_coupling_size_MHz": 0.9, "highest_NQR_line_MHz": 0.263}}}, "ground_state": {"method": "r²SCAN", "program": "dft", "energy_above_hull_meV_per_atom": 41, "magnetic_order": "ferromagnetic", "kind_of_order_is_decided_in_this_method": false}, "notes_on_the_results": {"notes": ["At Al1, a coarser mesh of k-points changes the gradient by 14%.", "At Al3, a coarser mesh of k-points changes the gradient by 5%.", "By Löwdin's projections, Al1's p orbital along the axis of Vzz holds 0.45 electrons, and the two across it 0.45 each on average; Al2's p orbital along the axis of Vzz holds 0.44 electrons, and the two across it 0.45 each on average; Al3's p orbital along the axis of Vzz holds 0.45 electrons, and the two across it 0.45 each on average. These counts move charge from anions to cations, so they compare only between sites with like neighbours, and to about 0.03 electron. In our tests an imbalance of under 0.2 electron followed the gradient poorly.", "At Sr1, Sr2, La, Ta, O1, O2, O3, O4, O5 and O6, a coarser mesh of k-points may change the gradient by up to a quarter, or by 0.04 × 10²¹ V/m² where it is small.", "Where the asymmetry is near 1, Vzz's sign and axis say little.", "The remaining notes are on the crystal's structure and ground state.", "Learned potentials relaxed some other structures of this formula and put them higher, and DFT didn't calculate them, so one may still be lower.", "The magnetic order is undecided, since the lowest states are too close to rank with confidence.", "The ground state's Fermi level lies about 0.4 eV below a gap of about 3.8 eV, with 2 holes between them for every 40 atoms. A functional without exact exchange, or a high symmetry, can spread out a carrier that the real crystal traps."]}, "run_times": {"this_property": ["r²SCAN single point with electric field gradients, 2 runs (40 atoms, spin-polarised): 71 s (128 k-points) and 98 s (240 k-points) on 16 vCPUs (AMD EPYC).", "r²SCAN single point (40 atoms, 200 k-points, spin-polarised): 2.3 min on 16 vCPUs (AMD EPYC).", "Together these used 82 vCPU-minutes."]}}